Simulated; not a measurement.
{"material": "amorphous B₆₃Sr₃₇ oxide", "nominal_atomic_percent": {"B": 27.21, "O": 56.8, "Sr": 15.98}, "how_its_cells_were_made": "The learned potential PET-MAD-S 1.6 cooled 6 melts of about 100 atoms (starting temperature 2800 to 3200 K) at 78 to 89 K/ps, with its pressure corrected to DFT's, to 45% of their starting temperature, and then to 300 K in a few ps. VASP, in r²SCAN+rVV10 without spin, then relaxed each glass's atoms and volume at 0 K. Springs kept the hot anions from pairing. So fast a quench leaves more disorder than a real glass has, and the composition may really crystallise or unmix.", "caution": "Some of these results are doubtful; see the notes after them.", "cell": "Number 4 of 6. One cell's values scatter about the glass's.", "atoms_in_the_cell": {"B": 28, "O": 58, "Sr": 16}, "structure": {"method": "A learned potential's quench, last relaxed in r²SCAN+rVV10 by our DFT code.", "cubic_cell_side_angstrom": 10.879, "positions_angstrom": {"B": [[8.79, 5.16, 2.67], [7.16, 5.69, 8.12], [2.56, 8.85, 5.87], [9.32, 3.0, 7.37], [3.8, 2.43, 6.74], [4.03, 4.05, 4.7], [5.82, 2.61, 1.69], [2.54, 0.43, 5.62], [2.19, 10.61, 10.36], [7.19, 10.18, 4.99], [0.84, 2.89, 2.93], [3.0, 2.67, 9.13], [7.87, 3.95, 0.6], [6.38, 7.9, 5.55], [5.68, 5.51, 6.08], [5.64, 8.5, 2.46], [5.15, 5.76, 9.74], [0.06, 8.71, 5.72], [0.62, 6.49, 6.68], [9.49, 9.86, 5.24], [1.51, 6.73, 0.81], [3.42, 8.5, 3.58], [9.0, 10.39, 0.94], [10.31, 8.23, 0.64], [4.38, 7.5, 6.73], [3.98, 1.35, 0.04], [6.97, 10.49, 10.06], [8.42, 1.02, 8.58]], "O": [[0.49, 6.85, 7.97], [9.73, 9.27, 6.46], [2.0, 2.97, 9.94], [3.41, 3.13, 5.49], [5.88, 9.74, 9.88], [1.19, 2.3, 1.86], [8.23, 2.13, 7.74], [7.23, 8.76, 4.94], [2.94, 9.38, 2.7], [0.91, 10.7, 10.72], [6.14, 0.07, 5.12], [0.67, 7.83, 1.14], [9.7, 9.23, 1.39], [6.13, 7.5, 1.65], [10.5, 9.39, 4.43], [2.67, 8.01, 4.66], [6.56, 4.92, 7.11], [9.86, 5.88, 3.02], [9.26, 3.45, 6.09], [6.56, 3.49, 0.92], [0.52, 3.63, 3.88], [4.51, 6.15, 6.67], [6.49, 6.55, 5.32], [3.3, 10.11, 5.62], [5.7, 9.78, 2.17], [5.32, 4.49, 5.13], [8.41, 5.06, 1.26], [9.79, 7.78, 10.37], [4.04, 1.77, 9.59], [4.45, 4.66, 10.08], [1.25, 5.37, 6.26], [4.68, 7.0, 9.62], [8.48, 3.44, 10.42], [6.56, 5.56, 9.4], [2.7, 9.86, 9.38], [3.16, 0.35, 0.42], [10.33, 3.28, 8.22], [0.04, 7.26, 5.62], [1.26, 5.83, 10.7], [2.81, 1.21, 6.75], [4.74, 8.01, 3.5], [9.56, 0.42, 8.81], [7.93, 10.09, 0.08], [8.28, 6.36, 7.98], [9.4, 0.69, 1.35], [8.49, 10.73, 4.92], [5.12, 2.08, 6.93], [5.9, 2.43, 2.99], [7.18, 0.69, 9.18], [4.7, 1.99, 1.02], [5.48, 8.34, 6.5], [1.82, 0.85, 4.58], [3.55, 4.49, 3.52], [3.2, 8.09, 7.02], [7.93, 4.57, 3.56], [1.24, 9.2, 6.3], [3.18, 3.24, 7.89], [2.62, 6.59, 1.6]], "Sr": [[10.02, 5.44, 9.55], [7.07, 2.47, 5.2], [4.41, 0.45, 3.4], [2.86, 4.2, 1.0], [0.18, 9.3, 8.65], [6.16, 3.03, 9.0], [10.6, 1.96, 10.47], [4.0, 8.68, 0.39], [0.74, 10.52, 2.49], [7.34, 7.72, 10.49], [8.91, 5.77, 5.43], [5.81, 5.49, 2.91], [2.63, 5.72, 8.46], [1.32, 6.09, 3.78], [4.65, 10.56, 7.72], [0.97, 2.94, 6.18]]}}, "density": {"method": "The volume that VASP's r²SCAN+rVV10 gave after the learned potential's quench.", "known_error": "It was 4% from the measured density (root mean square) in 45 oxide glasses and dense films.", "g_per_cm3": 3.39}, "thermal_conductivity": {"method": "Calculated by the harmonic theory of Allen and Feldman, in r²SCAN+rVV10 without spin, by our plane-wave PAW DFT code. That relaxed the cell's atoms again at its volume, to 0.003 eV/Å, and found its force constants by perturbation theory, at 500 eV and Γ. They were interpolated to 4×4×4 wavevectors, with the long-ranged forces of the Born charges. A mode's diffusivity sums its couplings to the others by the heat flux, and we gave that sum's delta function a Gaussian's standard deviation of 1.4 meV, which is four spacings of the lower half of the modes. The modes have Bose–Einstein statistics, and the structure is frozen at every temperature. Anharmonicity, the long free paths of sound waves, any electrons' heat and a film's interfaces are left out.", "known_error": "It usually reads low, and it failed its check on films. For about 55 bulk oxide glasses at room temperature, it gave a median 0.8 of the measured value, and 0.65 to 1.1 for eight in ten. About a quarter of those were measured as diffusivities, which we multiplied by our own heat capacities. For 19 oxide and nitride films the median was 0.8 too, but that range was 0.5 to 1.6, and it predicted the changes between one laboratory's films no better than assuming none. In–Zn and In–Ga–Zn oxides read 0.45 to 0.75, and no oxide of Hf or Zr could be checked. Other temperatures are nearly unchecked, and the cold values can be much lower still, as Si₃N₄'s was at 100 K.", "at_300_k_w_per_m_k": 0.512, "along_x_y_and_z_at_300_k_w_per_m_k": [0.57, 0.518, 0.448], "by_temperature_w_per_m_k": {"100 K": 0.335, "150 K": 0.41, "200 K": 0.455, "250 K": 0.487, "300 K": 0.512, "400 K": 0.549, "500 K": 0.576, "600 K": 0.595}}, "dielectric_response": {"method": "Perturbation theory in r²SCAN+rVV10 by our DFT code, on a shifted 2×2×2 mesh, with the ions' part from the harmonic modes at Γ. One soft mode can dominate that part in a cell.", "known_error": "These weren't themselves checked against measurements. In 356 oxide cells both constants were a median 2% above those of a method in VASP, whose static constant erred by about 25% against measured oxides. That one was 1.6 to 1.8 times too high for five of nine films with much La or Zr, and only 0.4 to 0.6 of the four highest measured constants, those of Nb₂O₅, SrTa₂O₆, LaLuO₃ and a bismuth borate.", "electronic_dielectric_constant": 2.66, "static_dielectric_constant": 7.49, "mean_born_charges_e": {"B": 2.1, "O": -1.69, "Sr": 2.44}}, "notes_on_the_results": {"caution": ["In this cell, as last relaxed in r²SCAN+rVV10 by our DFT code, boron has only two neighbours within 2 Å at 1 of 28 sites. The learned potential's fast quench often leaves such atoms, which a real glass needn't have. In r²SCAN+rVV10, cells with them typically have a harmonic mode at 1,800 to 2,100 cm⁻¹, which cells without them lack."]}, "run_times": ["r²SCAN+rVV10 relaxation, perturbation theory with a field and Allen–Feldman sums in our DFT code (102 atoms): 385 s on 16 vCPUs (AMD EPYC)."]}